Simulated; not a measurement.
{"formula": "CuV2Te4", "space_group": "Pm", "property": "relaxed structure and formation energy", "method": {"name": "r²SCAN", "program": "dft", "known_error": "On magnetic metals in our tests, it missed measured formation enthalpies by 0.08 eV per atom and volumes by 2% on average. Its competing phases and elements may have used any of our builds. Put on one zero, their energies agreed within 0.13 meV per atom in nine of ten, but about one magnetic run in fifty ended in another state."}, "notes": ["A learned potential took the relaxation's first steps, and DFT finished it. No distortion of lower symmetry was looked for, except any that an order of spins or orbitals brings, so the crystal may be unstable against one.", "The values with spin–orbit coupling rest on a further run, with no atom moved and the spins started along c. All the others leave it out.", "The hull is built from a list of measured and predicted phases of these elements, in the same method. Most of those were relaxed by a learned potential and then loosely by DFT, which in a few left the potential's cell as it was.", "In our tests the cohesive energies of 22 transition metals missed by 0.4 eV per atom on average, and a compound carries its elements' errors in proportion.", "The states at the Fermi level are averaged over about 0.1 eV.", "A label such as V1 counts that element's sites, in the structure's order.", "The formation energy is relative to fcc Cu, bcc V and trigonal Te.", "r²SCAN can give a metal moments that are too large, or that the real one lacks, and can choose the wrong order."], "structure": {"cell": {"a": 6.681, "b": 3.946, "c": 6.986, "beta": 107.71}, "sites": [["Cu", "1a", 0, 0, 0], ["V", "1a", 0.1874, 0, 0.4144], ["V", "1b", 0.6033, 0.5, 0.4051], ["Te", "1a", 0.4046, 0, 0.1471], ["Te", "1a", 0.8798, 0, 0.6191], ["Te", "1b", 0.3907, 0.5, 0.6663], ["Te", "1b", 0.8986, 0.5, 0.1874]], "relaxed_in": "r²SCAN", "before_relaxation": {"source": "a calculated one, made by putting other elements into a structure from the Materials Project or the Crystallography Open Database and relaxing it with the learned potential PET-OMat", "space_group": "Pm", "cell": {"a": 6.693, "b": 3.836, "c": 7.111, "beta": 108.2}, "sites": [["Cu", "1a", 0, 0, 0], ["V", "1a", 0.1965, 0, 0.416], ["V", "1b", 0.6056, 0.5, 0.4115], ["Te", "1a", 0.4083, 0, 0.1493], ["Te", "1a", 0.8921, 0, 0.6231], ["Te", "1b", 0.4039, 0.5, 0.6752], ["Te", "1b", 0.9018, 0.5, 0.2015]]}}, "values": {"formation_energy_eV_per_atom": -0.428, "energy_above_hull_meV_per_atom": 40, "cohesive_energy_eV_per_atom": 3.62, "band_gap_eV": 0.0, "states_at_fermi_level_per_eV_per_atom": 0.44, "unenhanced_sommerfeld_coefficient_mJ_per_K2_per_mol_of_atoms": 1.03, "density_g_per_cm3": 6.4, "volume_Å3_per_atom": 25.06, "magnetic_order": "ferromagnetic", "kind_of_order_is_decided_in_this_method": true, "net_moment_μB_per_formula_unit": 3.65, "formation_energy_with_spin_orbit_eV_per_atom": -0.424, "band_gap_with_spin_orbit_eV": 0.0, "states_at_fermi_level_with_spin_orbit_per_eV_per_atom": 0.43, "dimensions_of_bonding": 3, "is_polar": true, "nearest_neighbours_Å": {"Cu–Te": 2.53, "V–Te": 2.63}, "neighbours": {"Cu": "4 Te (1 at 2.53, 2 at 2.57 and 1 at 2.58 Å) and 1 V at 2.78 Å [CuTe₄ tetrahedron, angles 100 to 119°]", "V1": "6 Te at 2.69 to 2.88 Å and 1 Cu at 2.78 Å [VTe₆ octahedron, angles 79 to 100°]", "V2": "6 Te at 2.63 to 2.83 Å [VTe₆ octahedron, angles 80 to 102°]", "Te1 and Te2": "1 Cu at 2.53 to 2.58 Å and 3 V at 2.69 to 2.84 Å", "Te3": "3 V (1 at 2.63 and 2 at 2.72 Å)", "Te4": "2 Cu at 2.57 Å (100° apart) and 3 V (1 at 2.83 and 2 at 2.88 Å)"}, "shortest_distances_of_other_pairs_Å": {"V–V": 3.43, "Cu–Cu": 3.95}, "lowest_mixture_of_other_formulas": [{"formula": "Cu3VTe4", "space_group": "P-43m", "share_of_atoms": 0.381, "formation_energy_eV_per_atom": -0.304, "structure_is_from": "the Materials Project"}, {"formula": "V3Te4", "space_group": "C2/m", "share_of_atoms": 0.333, "formation_energy_eV_per_atom": -0.595, "structure_is_from": "the Materials Project"}, {"formula": "VTe2", "space_group": "Pa-3", "share_of_atoms": 0.286, "formation_energy_eV_per_atom": -0.54, "structure_is_by_analogy": true}], "energy_above_that_mixture_meV_per_atom": 40}, "notes_on_the_results": {"notes": ["Through its 4 Te, Cu shares a face with 1 V, and corners with 2 Cu (Cu–Te–Cu 100°) and 9 V. Through its 6 Te, V1 shares a face with 1 Cu, edges with 6 V, and corners with 3 Cu. Through its 6 Te, V2 shares edges with 6 V, and corners with 6 Cu.", "Another structure of this formula, one built by analogy with a form of CuCr₂Te₄, in space group Fd-3m, lies 23 meV per atom above the crystal."]}, "run_times": {"relaxation_and_ground_state": ["r²SCAN single point, 4 runs (7 atoms): from 14 s (54 k-points, spin-polarised) to 37 s (240 k-points, spin-polarised, light settings) on 4 vCPUs (AMD EPYC), summing to 1.8 min.", "r²SCAN single point, 19 runs (spin-polarised): from 10 s (7 atoms, 250 k-points, light settings) to 61 s (14 atoms, 252 k-points) on 16 vCPUs (AMD EPYC), summing to 8.6 min.", "r²SCAN relaxation, 4 runs (spin-polarised): from 35 s (7 atoms, 240 k-points, 6 steps) to 55 s (14 atoms, 120 k-points, 7 steps) on 16 vCPUs (AMD EPYC), summing to 3.0 min.", "r²SCAN single point with band energies (7 atoms, 504 k-points, bands at 354 k-points, spin-polarised): 38 s on 16 vCPUs (AMD EPYC).", "r²SCAN single point with density of states (7 atoms, 120 k-points, 960-point k-mesh for the density of states, spin-polarised): 24 s on 16 vCPUs (AMD EPYC).", "r²SCAN+SOC single point with density of states (7 atoms, 120 k-points, 960-point k-mesh for the density of states): 77 s on 16 vCPUs (AMD EPYC).", "Together these used 3.8 vCPU-hours."]}}